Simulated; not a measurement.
{"formula": "BiMnO3", "space_group": "C2/c", "property": "relaxed structure and ground state", "method": {"name": "PBE", "program": "dft", "in_general": "The crystal is relaxed with density functional theory in a plane-wave PAW code, using PBE, a GGA functional, with spin. DFT starts from a learned potential's guess (PET-MAD or PET-OMat) where that lies near the starting structure, and from the starting structure too where the guess goes far. A few collinear magnetic orders are tried wherever a moment survives, and the relaxation keeps the starting symmetry unless such an order lowers it. All this is at 0 K, for perfectly ordered crystals, without zero-point energy, spin–orbit coupling, a Hubbard U or long-range dispersion forces.", "caveats": ["The ground state's runs didn't search the filling of the open d or f shell, so a state of lower energy, perhaps with a gap, may have been missed."]}, "structure": {"cell": {"a": 9.638, "b": 5.614, "c": 9.784, "beta": 109.23}, "sites": [["Bi", "8f", 0.135, 0.2073, 0.63], ["Mn", "4c", 0.25, 0.25, 0], ["Mn", "4e", 0, 0.2372, 0.25], ["O", "8f", 0.0901, 0.1933, 0.0857], ["O", "8f", 0.1517, 0.4644, 0.3684], ["O", "8f", 0.1469, 0.0309, 0.8428]], "relaxed_in": "PBE", "starting_structure": "a calculated one from the Materials Project", "before_relaxation": {"space_group": "C2/c", "cell": {"a": 9.709, "b": 5.7, "c": 10, "beta": 110.85}, "sites": [["Bi", "8f", 0.137, 0.2177, 0.6236], ["Mn", "4c", 0.25, 0.25, 0], ["Mn", "4e", 0, 0.213, 0.25], ["O", "8f", 0.096, 0.1747, 0.079], ["O", "8f", 0.1464, 0.4334, 0.3716], ["O", "8f", 0.1494, 0.0433, 0.8344]]}}, "values": {"volume_Å3_per_atom": 12.5, "density_g_per_cm3": 8.29, "formation_energy_eV_per_atom": -1.396, "band_gap_eV": 0.0, "magnetic_order": "ferromagnetic", "net_spin_moment_μB_per_formula_unit": 4.0, "largest_atomic_spin_moment_μB": 3.38}, "notes_on_the_results": {"notes": ["Relaxed BiMnO₃: space group C2/c, 20 atoms in the primitive cell, 12.50 Å³ per atom, 8.29 g/cm³", "Neighbours: Bi has 8 O at 2.27 to 2.99 Å [2 more O at 3.15 to 3.20 Å]. Mn1 has 6 O (2 at 1.96, 2 at 2.01 and 2 at 2.08 Å) [MnO₆ octahedron, angles 83 to 97°]. Mn2 has 6 O (2 at 2.00, 2 at 2.06 and 2 at 2.08 Å) [MnO₆ octahedron, angles 82 to 101°]. O1 has 2 Mn at 2.01 and 2.08 Å (151° apart) and 2 Bi at 2.30 and 2.48 Å. O2 has 2 Mn at 2.00 and 2.08 Å and 3 Bi (1 at 2.27, 1 at 2.94 and 1 at 2.99 Å). O3 has 2 Mn at 1.96 and 2.06 Å (154° apart) and 3 Bi (1 at 2.27, 1 at 2.72 and 1 at 2.98 Å). The shortest Bi–Mn distance is 3.21 Å, Bi–Bi 3.78 Å and Mn–Mn 3.92 Å.", "Formation energy: −1.396 eV per atom, from rhombohedral Bi (space group R-3m), α-Mn (space group I-43m, taken as ferrimagnetic, unlike the real metal) and O₂ molecules.", "Magnetism: ferromagnetic, with a net moment of 4.00 μB per formula unit (μ₀M = 0.746 T). The pairs that O bridges at over 140° are Mn–O–Mn at 3.92 to 4.02 Å (151 to 162°). The moments within atomic spheres, whose radii are about 0.4 of each atom's shortest bond and so grow with it, are Mn1 3.20, Mn2 3.38, O1 0.04, O2 0.05, O3 0.04 μB.", "This is the lowest state found from 16 collinear starts. On the structure relaxed from parallel spins, rougher runs with fewer k-points give the states these energies in meV per Mn, by the share of pairs that are opposed: parallel, 0; none of Mn1–Mn2 at 3.92 Å, half at 3.96 Å, none at 4.02 Å and half of Mn2–Mn2 at 5.57 Å, +15.7; none of Mn1–Mn2 at 3.92 Å, all at 3.96 Å, none at 4.02 Å and all of Mn2–Mn2 at 5.57 Å, +51; all of Mn1–Mn2 at 3.92 Å, all at 3.96 Å, all at 4.02 Å and none of Mn2–Mn2 at 5.57 Å, +241. With each relaxed and with the full k-points, the best other state of short period lies 30 meV per Mn higher. An order that turns over less often, as with two layers up and two down, or unevenly, as with one spin in four, lies closer to parallel spins, at +11.5 meV per Mn with the full k-points, but isn't counted as the best other state. The list leaves out further states, from +52 up.", "Band gap (PBE): none, as the valence and conduction bands overlap, by at least 0.44 eV. The density of states at the Fermi level, averaged over about 0.1 eV, is 0.13 per eV per atom. Its spin polarisation is 100%, in favour of the majority spin. It is a half-metal: the minority spin has a gap of 2.42 eV, with the Fermi level 1.98 eV above the gap's lower edge."]}, "run_times": {"this_calculation": ["PBE single point, 6 runs (20 atoms, spin-polarised): from 15 s to 33 s (both of those: 72 k-points, light settings) on 4 vCPUs (Intel Xeon), summing to 2.4 min.", "PBE single point, 21 runs (spin-polarised): from 6 s (20 atoms, 96 k-points, light settings) to 4.7 min (80 atoms, 120 k-points) on 16 vCPUs, summing to 11 min.", "PBE relaxation, 5 runs (spin-polarised): from 43 s (20 atoms, 72 k-points, 9 steps) to 2.0 min (80 atoms, 48 k-points, 9 steps) on 16 vCPUs, summing to 6.5 min.", "PBE single point with band energies, 5 runs (20 atoms, 480 k-points, spin-polarised): from 20 s (bands at 8 k-points) to 44 s (bands at 242 k-points) on 16 vCPUs (AMD EPYC), summing to 2.5 min.", "Together these used 5.4 vCPU-hours."]}}